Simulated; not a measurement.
{"formula": "Sn2SeCl2", "space_group": "R-3m", "property": "Mössbauer parameters", "of": {"nucleus": "119Sn"}, "method": {"name": "r²SCAN+rVV10", "program": "dft", "known_error": "In our tests its isomer shifts missed 27 measured ones by 0.12 mm/s on average, and its splittings were typically a quarter off, and too large for tin(II)."}, "notes": ["The parameters are for atoms at rest. Velocities are for the γ ray of 23.87 keV. The splitting has the sign of eQVzz, for the excited level's tabulated quadrupole moment Q of −132 mb (Stone, IAEA, INDC(NDS)-0833, 2021).", "The isomer shift is against CaSnO₃ or SnO₂, from the density at the nucleus by a straight line that is fitted to the measured shifts of 27 sites. How well it ranks similar crystals hasn't been tested.", "Spin–orbit coupling is left out, which can move the gradients at and beside Sn. In our tests it moved some heavy elements' by next to nothing, and Bi's in Bi₂Se₃ by over half.", "The remaining notes are on the crystal's structure and ground state.", "The gap in r²SCAN+rVV10 is typically 20 to 30% too narrow, by our tests."], "structure": {"cell": {"a": 4.228, "c": 27.593}, "sites": [["Sn", "6c", 0, 0, 0.3973], ["Se", "3a", 0, 0, 0], ["Cl", "6c", 0, 0, 0.2158]], "relaxed_in": "r²SCAN+rVV10", "starting_structure": "a calculated one from the Alexandria database"}, "values": {"sites": {"Sn": {"isomer_shift_mm_per_s": 4.1, "quadrupole_splitting_mm_per_s": -0.1, "Vzz_1e21_V_per_m2": 1.19, "asymmetry": 0, "Vzz_axis": "along c"}}}, "ground_state": {"method": "r²SCAN+rVV10", "program": "dft", "energy_above_hull_meV_per_atom": 97, "magnetic_order": "none"}, "notes_on_the_results": {"notes": ["By Löwdin's projections, Sn's valence shell holds 1.94 s and 1.49 p electrons, of which the p orbital along the axis of Vzz holds 0.48 electrons, and the two across it 0.50 each on average. These counts move charge from anions to cations, so they compare only between sites with like neighbours, and to about 0.03 electron. In our tests an imbalance of under 0.2 electron followed the gradient poorly. In a few test crystals an s electron was worth about +3.6 mm/s of shift, and a p electron −0.4."]}, "run_times": {"this_property": ["r²SCAN+rVV10 single point with electric field gradients (5 atoms, 338 k-points): 16 s on 4 vCPUs (Intel Xeon).", "r²SCAN+rVV10 single point (5 atoms, 338 k-points): 19 s on 4 vCPUs (Intel Xeon).", "Together these used 2.3 vCPU-minutes."]}}